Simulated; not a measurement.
{"formula": "TiAl3", "space_group": "I4/mmm", "property": "dilute substitutional solute", "of": {"solute": "Mn"}, "method": {"name": "r²SCAN supercell, relaxed in a fixed cell and corrected for its strain", "program": "dft", "known_error": "In pure non-magnetic metals, plain r²SCAN missed 22 measured heats of solution by 0.13 eV on average and up to 0.5, 32 changes of volume by 0.6 Å³ and up to 3.8, with transition metals' the worst, and 18 bindings with a vacancy by 0.07 eV and up to 0.2, and all three heats at saturation were 0.3 to 0.7 eV too high; no compound was checked."}, "notes": ["One atom of Mn took the place of one of Ti or Al in a supercell of 64 atoms that repeats every 10.8 Å, and the atoms were relaxed in the fixed cell. Each of three unlike sites was calculated.", "No site between the atoms was calculated. Each relaxation kept its starting symmetry, so a lower form with less would have been missed. Zero-point motion and the entropy of vibrations are left out.", "An element's sites are numbered in the order in which the structure lists them."], "caution": "The crystal's structure or ground state is in some doubt; see the notes after the results.", "values": {"replaces": "Ti", "heat_of_solution_from_its_element_eV": -0.68, "chemical_potential_of_the_replaced_atom_for_that_heat_from_its_element_eV": -1.72, "heat_of_solution_at_saturation_eV": 0.38, "change_of_volume_Å3_per_solute_atom": -3.7, "solute_moment_μB": 3.1}, "structure": {"cell": {"a": 3.824, "c": 8.562}, "sites": [["Ti", "2a", 0, 0, 0], ["Al", "2b", 0, 0, 0.5], ["Al", "4d", 0, 0.5, 0.25]], "relaxed_in": "r²SCAN", "starting_structure": "a calculated one from the Materials Project"}, "ground_state": {"method": "r²SCAN", "program": "dft", "energy_above_hull_meV_per_atom": 9, "magnetic_order": "none"}, "notes_on_the_results": {"notes": ["Its heat of solution on Ti is −0.68 eV, counted from antiferromagnetic δ-Mn (space group Im-3m, lower in r²SCAN than its usual form), so dissolving it gives off heat. That is for the growth of the host that favours the solute most, with a chemical potential, counted from the element at 0 K, of −1.72 eV for Ti, in equilibrium with elemental Al. It would be 0.46 eV on Al2 and 0.65 eV on Al1, in the growth that favours each. So those differences aren't site preferences. In a growth in which the host is poorest in Ti, the Mn prefers the site of Ti to that of Al2 by 1.44 eV. In a growth in which the host is poorest in Al, the Mn prefers the site of Ti to that of Al2 by 0.20 eV. At saturation the heat on Ti is 0.38 eV, with chemical potentials, counted from the elements at 0 K, of −1.05 eV for Mn and −1.72 eV for Ti, in equilibrium with solid TiMnAl₆ (structure by analogy). That heat depends on how stable solid TiMnAl₆ really is, for which only a predicted structure was used. The higher that is, the less dissolves.", "Relaxing moves the nearest atoms: 12 Al by 0.01 Å inwards on average. By the cell's stress and the host's bulk modulus, each atom of Mn would shrink the crystal by 3.7 Å³, or 23% of a mean atom's volume. The Mn has a moment of 3.12 μB. A real solute's may fluctuate or be screened, which this calculation can't show, and its size and heat depend on it. The cell has a net moment of 2.32 μB, along the solute's.", "The remaining notes are on the crystal's structure and ground state.", "The crystal lies 9 meV per atom above another structure of this formula, in space group I4/mmm too but with its atoms arranged differently."]}, "run_times": {"this_property": ["Choice of a supercell: 3 s on 16 vCPUs (AMD EPYC).", "r²SCAN single point, 3 runs (4 atoms, 2,304 k-points): 6 to 8 s each on 4 vCPUs, summing to 21 s.", "r²SCAN single point, 6 runs (64 atoms, spin-polarised): from 20 s (16 k-points) to 2.4 min (144 k-points) on 16 vCPUs (AMD EPYC), summing to 6.2 min.", "r²SCAN relaxation in a fixed cell, 9 runs (64 atoms, 16 k-points): from 15 s (4 steps) to 47 s (spin-polarised, 4 steps) on 16 vCPUs, summing to 4.0 min.", "Together these used 2.8 vCPU-hours.", "Its runs, timed or not, include those on the perfect crystal, but not any shared ones behind its elements' energies and its competing phases."]}}